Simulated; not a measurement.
{"formula": "Tl3CrS3", "space_group": "P2_1/m", "property": "refractive index and optical absorption", "method": {"name": "r²SCAN+rVV10 by independent particles, moved to HSE06's gap, without excitons, local fields, phonons or spin–orbit coupling", "program": "dft", "known_error": "We have no test on magnets, and in our tests on 54 other crystals with direct gaps over 1.2 eV, it missed the refractive index measured below the gap by 3% on average."}, "notes": ["In a magnet one shift for all transitions is crude, and those within an ion's own shell, which colour many such crystals, are missing. If p, d or f levels of Tl form a band edge, spin–orbit coupling mixes them, which can brighten a weak or forbidden transition, though not one that parity forbids, and can shrink the spread between polarisations.", "Spin–orbit coupling, which is left out, narrows the band gap by an estimated 0.08 eV, and may move the onsets by as much.", "HSE06 can open a false gap in a magnetic chalcogenide, pnictide or intermetallic compound of V, Cr, Fe, Co or Ni that is really a metal, or make a real gap far too wide: in one of our tests three times the measured one.", "The onsets share the error of HSE06's gap. In our tests on 44 magnetic insulators of 3d metals, HSE06 missed the measured gap, mostly an edge of absorption, by 0.7 eV on average, and was usually too wide.", "The remaining notes are on the crystal's structure and ground state.", "Without a U, the gap in r²SCAN+rVV10 of a compound with moments on an open d shell can be several times too narrow.", "r²SCAN+rVV10 can choose the wrong magnetic order, or give one to a crystal that really has none."], "caution": "Some of these results are doubtful; see the notes after them.", "structure": {"cell": {"a": 8.212, "b": 3.708, "c": 11.001, "beta": 91.56}, "sites": [["Tl", "2e", 0.1116, 0.25, 0.3526], ["Tl", "2e", 0.1429, 0.25, 0.8696], ["Tl", "2e", 0.6587, 0.25, 0.8798], ["Cr", "2e", 0.6092, 0.25, 0.3882], ["S", "2e", 0.1902, 0.25, 0.6057], ["S", "2e", 0.5849, 0.25, 0.6051], ["S", "2e", 0.5973, 0.25, 0.1643]], "relaxed_in": "r²SCAN+rVV10", "starting_structure": "a calculated one from the Alexandria database"}, "values": {"refractive_index_at_long_wavelengths": 3.28, "electronic_permittivity": 10.7, "refractive_index_at_589_nm": 4.06, "refractive_index_at_589_nm_by_polarisation": {"along b": 3.88, "at 21° from c": 4.11, "at 22° from a": 4.18}, "birefringence_at_long_wavelengths": 0.106, "birefringence_at_589_nm": 0.293, "abbe_number": null, "onset_of_direct_absorption_at_1_per_μm_eV": 1.6, "onset_above_band_gap_eV": 0.88, "onset_of_direct_absorption_at_10_per_μm_eV": 2.11, "direct_absorption_at_589_nm_per_μm": 9.8, "efficiency_of_an_ideal_solar_cell_0.5_μm_thick_by_direct_absorption_percent": 11.0}, "ground_state": {"method": "r²SCAN+rVV10", "program": "dft", "energy_above_hull_meV_per_atom": 10, "magnetic_order": "antiferromagnetic", "kind_of_order_is_decided_in_this_method": false}, "notes_on_the_results": {"notes": ["Every transition is moved up by 0.34 eV, which makes the least direct gap 1.24 eV, as in HSE06. The band gap in HSE06 is 0.72 eV, and without phonons nothing is absorbed between the two.", "The transition across r²SCAN+rVV10's least direct gap is forbidden or nearly so: its Kane energy 2|p|²/m is under 0.01 eV. The first transition at that point whose mean Kane energy is 1 eV or more lies 1.16 eV higher.", "Direct absorption that is under 1 per μm, but can still matter in a thick piece, begins at the least direct gap of 1.24 eV.", "Some polarisation reaches 1 per μm at 1.45 eV, and at 1.70 eV all of them do, a spread of 0.25 eV. The first polarisation lies at 27° from a and the last along b, 90° apart.", "Up to 8 eV, the mean ε₂, smoothed by 0.1 eV, has a peak of 14 at 3.5 eV.", "Light of 589 nm lies above the direct gap, so the index there is the real part of a complex one, which we haven't tested and which can change fast with the wavelength. The mean index rises by 0.0951 from 656 to 486 nm, for an Abbe number of 32.2, which doesn't count, since the crystal absorbs at or near those wavelengths.", "Sunlight (AM1.5G) offers 59.8 mA/cm² above the band gap of 0.72 eV, of which a film 500 nm thick on a mirror, with no reflection at its front, absorbs 28.4 by direct transitions. With only the radiative loss of a perfect absorber with that gap, a film's efficiency would be 11.0%. With so indirect a gap a real film also absorbs with a phonon's help, as silicon does, and could be far more efficient.", "The remaining notes are on the crystal's structure and ground state.", "The magnetic order is undecided, since the lowest states are too close to rank with confidence.", "The gap depends on the order: in r²SCAN+rVV10 and on the same k-points, another state, with a net moment of 3.0 μB per formula unit, has a gap that is 0.06 eV narrower."]}, "run_times": {"this_property": ["HSE06 single point with band energies, 2 runs (28 atoms, 18 k-points, bands at 9 k-points, spin-polarised): 2.4 to 3.1 min each on 32 vCPUs (Intel Xeon).", "PBEsol+U single point, 6 runs (28 atoms, 6 k-points, spin-polarised): 25 to 41 s each on 4 vCPUs (Intel Xeon), summing to 3.3 min.", "PBEsol+U search for the lowest filling of the orbitals (28 atoms, 6 k-points, spin-polarised, light settings): 48 s on 4 vCPUs (Intel Xeon).", "r²SCAN+rVV10 single point with independent-particle optics (28 atoms, 60 k-points, 30-point k-mesh for the optics, 285 bands, k·p interpolation between the k-points, spin-polarised): 3.1 min on 16 vCPUs (Intel Xeon).", "r²SCAN+rVV10 single point with independent-particle optics (28 atoms, 60 k-points, 1 k-point for the optics, 61 empty bands, spin-polarised): 3.5 min on 16 vCPUs (Intel Xeon).", "Together these used 5.0 vCPU-hours."]}}